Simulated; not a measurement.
{"formula": "Eu4As2O", "space_group": "I4/mmm", "property": "plasma frequency and Fermi velocity", "method": {"name": "r²SCAN+rVV10", "program": "The DFT code and BoltzTraP2 26.3.1", "known_error": "In our tests on 28 metals, its plasma frequencies missed the measured ones by 13% in the median and were mostly too high, most of all in the magnets Fe and FeSn, at 1.7 and 2.6 times the measured."}, "notes": ["BoltzTraP2 interpolated the bands from 1885 irreducible k-points. The sums over the Fermi surface are at 300 K, without spin–orbit coupling. The plasma frequency is Drude's, unscreened. All electrons are taken to have one mean free path λ, which isn't calculated. Correlations that make electrons heavier are left out.", "These are the figures of the magnetic order that is given, and can change much with that order.", "The remaining notes are on the crystal's structure and ground state.", "r²SCAN can make the volume of a compound of divalent Eu 5% too small."], "caution": "Some of these results are doubtful; see the notes after them.", "values": {"plasma_frequency_eV": 0.49, "rms_fermi_velocity_1e5_m_per_s": 1.83, "resistivity_times_mean_free_path_1e-16_ohm_m2": 392, "lowest_plasma_frequency_eV": 0.47, "highest_plasma_frequency_eV": 0.5, "resistivity_times_mean_free_path_along_best_axis_1e-16_ohm_m2": 385, "resistivity_times_mean_free_path_along_worst_axis_1e-16_ohm_m2": 407, "spin_polarisation_of_current_percent": 96}, "structure": {"cell": {"a": 4.71, "c": 15.83}, "sites": [["Eu", "4c", 0, 0.5, 0], ["Eu", "4e", 0, 0, 0.1725], ["As", "4e", 0, 0, 0.3647], ["O", "2a", 0, 0, 0]], "relaxed_in": "r²SCAN+rVV10", "starting_structure": "a measured one from the Crystallography Open Database"}, "ground_state": {"method": "r²SCAN+rVV10", "program": "dft", "energy_above_hull_meV_per_atom": 3, "magnetic_order": "ferromagnetic"}, "notes_on_the_results": {"notes": ["The plasma frequency is 0.50 eV in the ab plane and 0.47 along c, with a root mean square of 0.49.", "The resistivity times λ is 385 × 10⁻¹⁶ Ω m² in the ab plane and 407 along c, with a harmonic mean of 392.", "The mean plasma frequency is 0.49 eV for the majority spin and 0.07 eV for the minority spin, which add in squares. In these sums the two spins have 0.07 and 0.00 states per eV and atom. With one relaxation time, the current's spin polarisation is 96%, in favour of the majority spin.", "r²SCAN+rVV10 puts europium's filled 4f states too high, so the real crystal may be a semiconductor, with no Fermi surface.", "In this method it has few carriers, whose number rests on a slight overlap of the bands, so these figures are only rough.", "The remaining notes are on the crystal's structure and ground state.", "Its volume ends 6% smaller than in the measured structure from which it began, which is beyond the usual error.", "r²SCAN puts europium's filled 4f states too high, which often closes a gap, and then makes its magnetic order unreliable. In that functional the crystal's electrons nearly fill whole bands, so the real one may well be a semiconductor.", "r²SCAN+rVV10 can choose the wrong magnetic order in a metal."]}, "run_times": {"this_property": ["r²SCAN+rVV10 single point with band energies, 13 runs (7 atoms, 512 k-points, spin-polarised): from 11 s (bands at 48 k-points) to 38 s (bands at 471 k-points) on 16 vCPUs (AMD EPYC), summing to 6.4 min.", "BoltzTraP2, band interpolation and Boltzmann transport, 5 runs (7 atoms, 23 bands): from 7 s (48 irreducible k-points) to 40 s (1,885 irreducible k-points) on 4 vCPUs (AMD EPYC), summing to 73 s.", "Together these used 1.8 vCPU-hours."]}}